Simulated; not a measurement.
{"property": "hyperfine couplings of a paramagnetic defect, as ESR and ENDOR would see them", "host": "tetragonal SrTiO₃", "formula": "SrTiO3", "defect": "a vacancy of Sr next to an interstitial H", "symbol": "v_Sr–H_i", "charge": 0, "spin_S": "1/2", "method": "Every coupling is calculated by DFT, and not measured, in the plane-wave PAW program VASP 6.6.1 (a patched build), with the tensors as in Szász, Hornos, Marsman and Gali (Phys. Rev. B 88, 075202). Each is under its method's name: the screened hybrid HSE06; DD-PBE0, an unscreened hybrid with a share of 1/ε∞ = 0.177 of exact exchange (with ε∞ from r²SCAN in our DFT code); the meta-GGA r²SCAN; or the GGA PBEsol. With less exact exchange a trapped carrier tends to spread further. The cell has 130 sites, on r²SCAN's lattice from our DFT code, with the Γ point alone, a cutoff of 400 eV and the PAW files H, O, Sr_sv_GW and Ti_sv. The starting structure and the spin came from an earlier search over sites, shapes and spins, in r²SCAN and HSE06 in our DFT code. HSE06 relaxed it at that spin, aiming at forces under 0.05 eV/Å. Each method was then made self-consistent at that one structure and spin, from HSE06's orbitals. The contact term includes VASP's perturbative term for the core's polarisation at O and Ti, which VASP finds with a GGA's potential in every method. It leaves out the frozen core's polarisation at Sr. The calculation is scalar-relativistic, with no spin–orbit coupling, and so has no g shift and no orbital term. It has no vibrations either. Nuclear spins, moments and abundances are from EasySpin's table, after Stone (IAEA INDC(NDS)-0658 and 0650).", "lab_check": "For nuclei other than transition-metal guests' own, the method passed its check against 73 measured couplings of 45 centres: HSE06's median error in a coupling's size was 7%, with 65 within 30%. DD-PBE0's was 7%, r²SCAN's 10% and PBEsol's 19%. HSE06's median error in 16 measured quadrupole couplings' sizes was 8%, and 58 of 71 centres had the point group of their source's model. Signs weren't checked, and many of the measured values were read from abstracts or from others' tables. Another 8 measured centres have no finished calculation.", "known_error": "In tests in HSE06 on a few centres, the largest coupling of the atom with the most spin changed by up to 7% in a cell twice as large (5 centres, in SiC, AlN, Si₃N₄ and HfO₂), by up to 3% with a higher cutoff and finer grids (9 centres), and by under 1% when relaxed further (10). In the first two of those tests, weaker couplings changed by up to 11% and 6%. All of those were at the Γ point. For five more centres in smaller cells of InGaZnO₄, In₂O₃ and ZnO, three of them at a mean-value point, the higher cutoff and finer grids changed none by over 4%. In narrower gaps the spin reaches further, and the errors are larger: for Se⁺ in Si, in PBEsol, 512 sites on a mesh changed the nearest Si's coupling by about 20%, and a weaker one by over a factor of two. Each PAW file was tested on a few small radicals or free ions, against all-electron X2C in PySCF in the same functional, with the coupling's operator by our own code. Each isotope below has VASP's error in a for the worst test with s-like spin, and for the worst with pure p or d spin, whose a comes from polarisation alone, where there was such a test. Those errors are percentages of the all-electron HSE06 value, and a positive one lies on the side away from zero. With p or d spin, much of r²SCAN's and PBEsol's difference from HSE06 in a is this error in the core's treatment, so b and the atoms' spins compare the functionals more fairly. The field gradients weren't tested in that way. Quadrupole couplings of B, Zn, Ga, Ge and In may be somewhat off. Searching 61 defects again, with three times the random moves, found a lower state at 7 of their 183 stable charges (4%).", "definitions": "Couplings are for H = S·A·I, with the state's whole spin S, and include the sign of the isotope's magnetic moment. The isotropic part a is the contact term. The axial part b is half of the dipolar principal value of largest size, so an axial tensor has a + 2b along its axis and a − b across it. At g = 2, 28.0 MHz splits a line by 1 mT. Vzz is the electric field gradient's principal value of largest size, and η is |Vxx − Vyy|/|Vzz|. In the methods other than HSE06, b and Vzz are from the principal values whose axes lie nearest to HSE06's. An atom's spin is the net spin, in electrons, of all the space that is nearer to it than to any other atom, so a vacancy's is shared among its neighbours. The parts by angular momentum are those within its PAW sphere, which misses much of a diffuse orbital and can take in some of a neighbour's. Places are in Å from the defect's middle. They and the axes are in the Cartesian frame of the primitive cell below. A small v is a vacancy.", "notes": ["In the search this charge was never the lowest, at any Fermi level in the gap, so it would be seen only out of equilibrium, as after light or irradiation.", "A list of an atom's neighbours stops at twelve, so more can lie within its range of lengths.", "In the search for starts, HSE06's perfect cell of this host gained energy by distorting, so some of the distortion here may be the host's own."], "structure_in_HSE06": {"in_words": "One H lies between the sites, with 1 O at 0.97 Å. A 12-fold site of Sr is empty, 1.40 Å from the H.", "atoms_as_element_x_y_z_spin": ["H -0.35 -0.34 0.51 0.00", "O -0.83 -0.82 1.19 0.00", "Ti -2.53 0.38 1.50 0.00", "Ti 0.38 -2.54 1.50 0.00", "O 1.88 -1.15 1.40 0.00", "O -2.53 0.46 -0.54 0.00", "O -1.16 1.89 1.50 0.00", "O 0.36 -2.61 -0.53 0.01", "O 1.67 -0.97 -2.41 0.80", "O 1.68 1.69 1.51 0.00", "O -1.09 -1.10 -2.44 0.04", "O 0.34 3.17 -0.53 0.00", "O -1.02 1.73 -2.57 0.00", "O 3.23 0.46 -0.53 0.01", "O 1.79 1.79 -2.55 0.03", "Sr 0.33 0.32 3.42 0.00", "Sr -2.42 -2.44 -0.47 0.00", "Ti 0.34 2.98 -2.36 0.00", "Ti -2.37 0.28 -2.36 0.00", "Ti 3.01 0.29 1.46 0.00", "Ti 0.31 3.01 1.48 0.00", "Ti 3.20 0.41 -2.37 -0.03", "Ti 0.28 -2.52 -2.37 -0.02", "O 0.28 -2.27 3.35 0.00", "O -3.65 -1.12 1.38 0.00", "O -1.15 -3.62 1.49 0.00"]}, "spin_on_all_atoms_by_element": {"HSE06": {"H": 0.0, "O": 1.07, "Sr": -0.01, "Ti": -0.07}, "DD-PBE0": {"H": 0.0, "O": 1.08, "Sr": -0.01, "Ti": -0.07}, "r²SCAN": {"H": 0.0, "O": 1.09, "Sr": -0.01, "Ti": -0.08}, "PBEsol": {"H": 0.0, "O": 1.09, "Sr": -0.01, "Ti": -0.08}}, "isotopes": {"¹H": {"I": "1/2", "γ/2π_MHz/T": 42.577, "natural_abundance_percent": 99.9885, "tests_on_radicals": {"with s-like spin": {"all_electron_a_in_HSE06_MHz": 1440, "VASP's_error_percent": {"HSE06": 0, "r²SCAN": 1, "PBEsol": 0}}}}, "¹⁷O": {"I": "5/2", "γ/2π_MHz/T": -5.774, "Q_barn": -0.0256, "natural_abundance_percent": 0.038, "tests_on_radicals": {"with s-like spin": {"all_electron_a_in_HSE06_MHz": -275, "VASP's_error_percent": {"HSE06": 3, "r²SCAN": 15, "PBEsol": 6}}, "with pure p spin": {"all_electron_a_in_HSE06_MHz": -58.8, "VASP's_error_percent": {"HSE06": 5, "r²SCAN": 69, "PBEsol": 19}}, "VASP's_error_in_b_in_HSE06_percent": 2}}, "⁸⁷Sr": {"I": "9/2", "γ/2π_MHz/T": -1.851, "Q_barn": 0.305, "natural_abundance_percent": 7.0, "tests_on_radicals": {"with s-like spin": {"all_electron_a_in_HSE06_MHz": -405, "VASP's_error_percent": {"HSE06": -2, "r²SCAN": 24, "PBEsol": -1}}, "VASP's_error_in_b_in_HSE06_percent": 8}}, "⁴⁷Ti": {"I": "5/2", "γ/2π_MHz/T": -2.404, "Q_barn": 0.302, "natural_abundance_percent": 7.44, "tests_on_radicals": {"with pure d spin": {"all_electron_a_in_HSE06_MHz": 54.8, "VASP's_error_percent": {"HSE06": 21, "r²SCAN": -7}}, "with s-like spin": {"all_electron_a_in_HSE06_MHz": -40.1, "VASP's_error_percent": {"HSE06": -18, "r²SCAN": 28, "PBEsol": -20}}, "VASP's_error_in_b_in_HSE06_percent": 6}}}, "about_the_shells": "No symmetry was imposed on the runs. The approximate point group has those of the crystal's operations that keep the nearby atoms within 0.07 Å (0.2 Å in a flexible network, if its bonds match), and the main spins and their couplings within 15%, in HSE06 or on a mesh if one was run. Spins and tensors are averaged over it, since the supercell and its k-point often have less symmetry than the defect. Where they split like nuclei by more than that, the group found is too low. A shell is the nuclei of one element that lie about as far from the defect's middle and whose principal values match within about 5% of the largest, by symmetry or by chance. Its values are their mean, and its place, neighbours and axis are those of one of them. Only the defect's own atoms, those with the most spin and the most strongly coupled are given, and none that lies nearly as close to the defect's image in the next cell. The values are for one frozen structure, whose spin can be gathered on fewer atoms than ESR finds. A real centre that hops or tunnels between like distortions shows their average, and one on another of the host's sites may differ.", "approximate_point_group": "C1", "shells": [{"nucleus": "¹H", "count": 1, "role": "the defect's own", "place_Å": "-0.35 -0.34 0.51", "from_the_nearest_atom_with_the_most_spin_Å": 3.6, "neighbours": "1 O at 0.97 Å", "spin_on_each_atom": {"HSE06": 0.0, "DD-PBE0": 0.0, "r²SCAN": -0.001, "PBEsol": 0.0}, "isotropic_a_MHz": {"HSE06": 0.0, "DD-PBE0": 0.0, "r²SCAN": 0.01, "PBEsol": -0.01}, "axial_b_MHz": {"HSE06": 1.48, "DD-PBE0": 1.38, "r²SCAN": 1.23, "PBEsol": 0.94}, "principal_values_in_HSE06_MHz": [2.96, -1.53, -1.42], "axis_of_b_in_HSE06": "-0.53 0.16 0.83"}, {"nucleus": "¹⁷O", "count": 1, "role": "the one with the most spin in HSE06", "place_Å": "1.67 -0.97 -2.41", "neighbours": "2 Ti at 2.06 to 2.09 Å and 2 Sr at 2.69 to 2.78 Å", "spin_on_each_atom": {"HSE06": 0.802, "DD-PBE0": 0.739, "r²SCAN": 0.652, "PBEsol": 0.479}, "spin_in_its_sphere_in_HSE06": {"s": 0.011, "p": 0.644}, "isotropic_a_MHz": {"HSE06": -44.0, "DD-PBE0": -36.5, "r²SCAN": -76.0, "PBEsol": -17.4}, "core's_part_of_a_in_HSE06_MHz": 102, "axial_b_MHz": {"HSE06": -118, "DD-PBE0": -110, "r²SCAN": -97.4, "PBEsol": -69.2}, "principal_values_in_HSE06_MHz": [-281, 74.6, 74.3], "axis_of_b_in_HSE06": "0.64 -0.63 -0.45", "quadrupole_coupling_eQVzz/h_MHz": {"HSE06": -13.8, "DD-PBE0": -12.6, "r²SCAN": -10.8, "PBEsol": -6.99}, "η_in_HSE06": 0.26}, {"nucleus": "¹⁷O", "count": 1, "place_Å": "4.33 -1.09 -2.47", "from_the_nearest_atom_with_the_most_spin_Å": 2.66, "neighbours": "2 Ti at 1.88 to 2.09 Å and 2 Sr at 2.67 to 2.68 Å", "spin_on_each_atom": {"HSE06": 0.07, "DD-PBE0": 0.081, "r²SCAN": 0.085, "PBEsol": 0.085}, "spin_in_its_sphere_in_HSE06": {"s": 0.002, "p": 0.064}, "isotropic_a_MHz": {"HSE06": -9.89, "DD-PBE0": -8.66, "r²SCAN": -13.0, "PBEsol": -5.31}, "core's_part_of_a_in_HSE06_MHz": 10.4, "axial_b_MHz": {"HSE06": -12.0, "DD-PBE0": -13.4, "r²SCAN": -13.8, "PBEsol": -13.1}, "principal_values_in_HSE06_MHz": [-33.9, 2.21, 1.98], "axis_of_b_in_HSE06": "0.94 0.34 0.06", "quadrupole_coupling_eQVzz/h_MHz": {"HSE06": -1.72, "DD-PBE0": -1.77, "r²SCAN": -1.67, "PBEsol": -1.45}, "η_in_HSE06": 0.74}, {"nucleus": "¹⁷O", "count": 1, "place_Å": "1.82 -3.62 -2.60", "from_the_nearest_atom_with_the_most_spin_Å": 2.66, "neighbours": "2 Ti at 1.90 to 2.06 Å and 2 Sr at 2.56 to 2.72 Å", "spin_on_each_atom": {"HSE06": 0.068, "DD-PBE0": 0.078, "r²SCAN": 0.083, "PBEsol": 0.086}, "spin_in_its_sphere_in_HSE06": {"s": 0.002, "p": 0.061}, "isotropic_a_MHz": {"HSE06": -10.3, "DD-PBE0": -9.03, "r²SCAN": -13.2, "PBEsol": -5.52}, "core's_part_of_a_in_HSE06_MHz": 10.0, "axial_b_MHz": {"HSE06": -11.6, "DD-PBE0": -13.1, "r²SCAN": -13.7, "PBEsol": -13.2}, "principal_values_in_HSE06_MHz": [-33.5, 1.44, 1.25], "axis_of_b_in_HSE06": "0.31 0.95 0.03", "quadrupole_coupling_eQVzz/h_MHz": {"HSE06": -1.88, "DD-PBE0": -1.88, "r²SCAN": -1.78, "PBEsol": -1.51}, "η_in_HSE06": 0.75}, {"nucleus": "¹⁷O", "count": 1, "place_Å": "-1.09 -1.10 -2.44", "from_the_nearest_atom_with_the_most_spin_Å": 2.76, "neighbours": "2 Ti at 1.88 to 1.98 Å and 3 Sr at 2.70 to 2.78 Å", "spin_on_each_atom": {"HSE06": 0.038, "DD-PBE0": 0.047, "r²SCAN": 0.056, "PBEsol": 0.061}, "spin_in_its_sphere_in_HSE06": {"s": 0.001, "p": 0.035}, "isotropic_a_MHz": {"HSE06": -6.65, "DD-PBE0": -5.91, "r²SCAN": -8.95, "PBEsol": -3.52}, "core's_part_of_a_in_HSE06_MHz": 5.8, "axial_b_MHz": {"HSE06": -6.81, "DD-PBE0": -8.02, "r²SCAN": -9.33, "PBEsol": -9.57}, "principal_values_in_HSE06_MHz": [-20.3, 0.24, 0.08], "axis_of_b_in_HSE06": "0.92 0.36 0.13", "quadrupole_coupling_eQVzz/h_MHz": {"HSE06": -1.16, "DD-PBE0": -1.07, "r²SCAN": -0.97, "PBEsol": -0.83}, "η_in_HSE06": 0.9}, {"nucleus": "¹⁷O", "count": 1, "place_Å": "1.79 1.79 -2.55", "from_the_nearest_atom_with_the_most_spin_Å": 2.77, "neighbours": "2 Ti at 1.88 to 1.98 Å and 3 Sr at 2.61 to 2.78 Å", "spin_on_each_atom": {"HSE06": 0.033, "DD-PBE0": 0.038, "r²SCAN": 0.044, "PBEsol": 0.047}, "spin_in_its_sphere_in_HSE06": {"s": 0.001, "p": 0.03}, "isotropic_a_MHz": {"HSE06": -5.87, "DD-PBE0": -5.16, "r²SCAN": -7.34, "PBEsol": -2.94}, "core's_part_of_a_in_HSE06_MHz": 4.91, "axial_b_MHz": {"HSE06": -5.85, "DD-PBE0": -6.64, "r²SCAN": -7.54, "PBEsol": -7.4}, "principal_values_in_HSE06_MHz": [-17.6, -0.1, 0.05], "axis_of_b_in_HSE06": "0.35 0.92 -0.16", "quadrupole_coupling_eQVzz/h_MHz": {"HSE06": -1.23, "DD-PBE0": -1.13, "r²SCAN": -1.03, "PBEsol": -0.87}, "η_in_HSE06": 0.91}, {"nucleus": "⁸⁷Sr", "count": 1, "place_Å": "3.16 -2.46 -4.45", "from_the_nearest_atom_with_the_most_spin_Å": 2.93, "neighbours": "12 O at 2.56 to 2.93 Å", "spin_on_each_atom": {"HSE06": -0.002, "DD-PBE0": -0.002, "r²SCAN": -0.002, "PBEsol": -0.001}, "spin_in_its_sphere_in_HSE06": {"s": -0.002, "d": -0.002}, "isotropic_a_MHz": {"HSE06": 3.85, "DD-PBE0": 3.75, "r²SCAN": 4.23, "PBEsol": 2.38}, "axial_b_MHz": {"HSE06": -0.19, "DD-PBE0": -0.15, "r²SCAN": -0.12, "PBEsol": -0.06}, "principal_values_in_HSE06_MHz": [4.1, 3.97, 3.46], "axis_of_b_in_HSE06": "-0.70 0.70 0.14", "quadrupole_coupling_eQVzz/h_MHz": {"HSE06": 16.0, "DD-PBE0": 15.3, "r²SCAN": 15.1, "PBEsol": 14.3}, "η_in_HSE06": 0.56}, {"nucleus": "⁴⁷Ti", "count": 1, "place_Å": "3.20 0.41 -2.37", "from_the_nearest_atom_with_the_most_spin_Å": 2.06, "neighbours": "6 O at 1.84 to 2.10 Å", "spin_on_each_atom": {"HSE06": -0.028, "DD-PBE0": -0.028, "r²SCAN": -0.028, "PBEsol": -0.022}, "spin_in_its_sphere_in_HSE06": {"s": -0.001, "p": -0.003, "d": -0.027}, "isotropic_a_MHz": {"HSE06": 3.5, "DD-PBE0": 3.16, "r²SCAN": 4.7, "PBEsol": 2.18}, "core's_part_of_a_in_HSE06_MHz": -1.39, "axial_b_MHz": {"HSE06": -0.21, "DD-PBE0": -0.2, "r²SCAN": -0.21, "PBEsol": -0.1}, "principal_values_in_HSE06_MHz": [3.79, 3.64, 3.09], "axis_of_b_in_HSE06": "0.27 -0.20 0.94", "quadrupole_coupling_eQVzz/h_MHz": {"HSE06": -13.1, "DD-PBE0": -12.1, "r²SCAN": -11.2, "PBEsol": -9.16}, "η_in_HSE06": 0.59}], "agreement_between_methods": {"about": "Each is against HSE06. The overlap is 1 − Σ|s − s′|/Σ(|s| + |s′|) over all atoms, and is 1 where their spins are the same. The counts and the mean are over the shells above that have a principal value of 5 MHz or more in HSE06, and the mean is of the changes' sizes, in the principal value whose axis lies nearest to that of HSE06's largest.", "DD-PBE0": {"overlap_of_the_atoms'_spins": 0.94, "shells_with_the_same_sign_of_a": "5 of 5", "same_strongest_shell": true, "mean_change_in_the_largest_principal_value_percent": 6}, "r²SCAN": {"overlap_of_the_atoms'_spins": 0.86, "shells_with_the_same_sign_of_a": "5 of 5", "same_strongest_shell": true, "mean_change_in_the_largest_principal_value_percent": 22}, "PBEsol": {"overlap_of_the_atoms'_spins": 0.7, "shells_with_the_same_sign_of_a": "5 of 5", "same_strongest_shell": true, "mean_change_in_the_largest_principal_value_percent": 14}}, "host_crystal": {"space_group": "I4/mcm", "primitive_cell_Å": ["-5.5178 0.0000 0.0000", "0.0000 -5.5178 0.0000", "2.7589 2.7589 3.9129"], "supercell_matrix": [[-2, 1, 0], [-1, -1, 1], [2, 1, 3]], "nearest_image_Å": 12.3}, "run_times": ["a rough start in PBEsol or PBEsol+U, an HSE06 relaxation, and the couplings in HSE06 and then in the three other methods, in VASP (130 atoms): 9,955 s on 16 vCPUs (AMD EPYC)."]}